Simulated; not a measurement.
{"formula": "CrCo3Ni2", "space_group": "C2/m", "property": "magnetic ground state among collinear orders", "method": {"name": "r²SCAN", "program": "dft", "known_error": "On metals of V to Ni other than oxides and halides in our tests, it told rightly whether a magnet has a net moment or is an antiferromagnet in 82 of 96, made strong magnets' net moments 14% too large on average, and gave moments to 13 of 22 that have no magnetic order. Its competing phases and elements may have used any of our builds. Put on one zero, their energies agreed within 0.13 meV per atom in nine of ten, but about one magnetic run in fifty ended in another state."}, "notes": ["The moments are spins alone, and a site's is that within a sphere whose radius is about 0.4 of its atom's shortest bond.", "A label such as Co1 counts that element's sites, in the structure's order.", "Moments that are too large can reverse the polarisation's sign, as they do in iron.", "r²SCAN puts the magnetic metals Cr, Fe and Co too low in energy beside many of their compounds, so one that has been made can seem unstable, most of all where that element is among its competing phases.", "In our tests r²SCAN made most magnetic metals' net moments too large, a few by over half. A weak moment can be several times too large, and even a large one may not be real."], "caution": "Some of these results are doubtful; see the notes after them.", "structure": {"cell": {"a": 8.78, "b": 4.913, "c": 7.369, "beta": 123.71}, "sites": [["Cr", "4i", 0.2463, 0, 0.6623], ["Co", "4g", 0, 0.2456, 0], ["Co", "8j", -0.0021, 0.2524, 0.3287], ["Ni", "4i", 0.2491, 0, 0.9998], ["Ni", "4i", 0.2521, 0, 0.3335]], "relaxed_in": "r²SCAN", "starting_structure": "a calculated one from the Alexandria database"}, "values": {"magnetic_order": "ferrimagnetic", "kind_of_order_is_decided_in_this_method": true, "net_moment_μB_per_formula_unit": 2.88, "magnetisation_T": 0.51, "site_moments_μB": {"Cr": -2.73, "Co1": 1.87, "Co2": 1.7, "Ni1": 0.69, "Ni2": 0.35}, "spin_polarisation_at_fermi_level_percent": -60, "list_of_orders": [{"order": "the ground state's order (spins opposed in none of the Co1–Co1 pairs at 2.41 Å, none of the Co1–Co2 pairs at 2.43 Å and all of the Co2–Cr pairs at 2.52 Å)", "energy_meV_per_magnetic_atom": -76}, {"order": "parallel spins", "energy_meV_per_magnetic_atom": 0}, {"order": "spins opposed in none of the Co1–Co1 pairs at 2.41 Å, all of the Co1–Co2 pairs at 2.43 Å and all of the Co2–Cr pairs at 2.52 Å", "energy_meV_per_magnetic_atom": 48}, {"order": "spins opposed in all of the Co1–Co1 pairs at 2.41 Å, half of the Co1–Co2 pairs at 2.43 Å and 1/3 of the Co2–Cr pairs at 2.52 Å", "energy_meV_per_magnetic_atom": 60}]}, "ground_state": {"method": "r²SCAN", "program": "dft", "energy_above_hull_meV_per_atom": 111}, "notes_on_the_results": {"notes": ["By their coarse meshes of k-points, the list's energies can be several meV off.", "The polarisation is averaged over about 0.1 eV, and is negative since it favours the minority spin.", "Spins are parallel out to 2.46 Å, and opposed in all of the Cr–Ni1 pairs at 2.47 Å and in none of the Co2–Co2 pairs at 2.48 Å. That leaves out the Ni atoms with smaller moments.", "This is the lowest state found from 78 collinear starts. The list's distances and energies, per magnetic atom, are from rougher runs with fewer k-points, on one structure close to the final one. With the two compared states relaxed and with the full k-points, this state lies 68 meV per magnetic atom below parallel spins. The list leaves out further states, from +70 up. The atoms that count as magnetic here are all of the Cr, all of the Co and half of the Ni."]}}